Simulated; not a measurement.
{"formula": "NaLi2RhH6", "space_group": "P-3m1", "property": "band gap", "method": {"name": "HSE06, without phonons or spin–orbit coupling, but for the values that name the coupling", "program": "dft", "known_error": "In our tests on 13 compounds of Ru, Rh or Os without moments, to which it gave under 2.3 eV, HSE06's gap was always wider than the measured one, by 0.35 eV on average."}, "notes": ["If this gap lies between the filled and the empty d levels of Rh, excitations within that shell can absorb light far below it."], "values": {"band_gap_eV": 3.92, "gap_type": "indirect", "valence_top_at": "A", "conduction_bottom_at": "L", "least_direct_gap_eV": 4.7, "least_direct_gap_at": "L", "band_gap_with_spin_orbit_eV": 3.85}, "structure": {"cell": {"a": 4.826, "c": 5.748}, "sites": [["Na", "1a", 0, 0, 0], ["Li", "2d", "1/3", "2/3", 0.4475], ["Rh", "1b", 0, 0, 0.5], ["H", "6i", 0.1589, 0.8411, 0.6699]], "relaxed_in": "r²SCAN", "starting_structure": "a calculated one from the Alexandria database"}, "ground_state": {"method": "r²SCAN", "program": "dft", "energy_above_hull_meV_per_atom": 31, "band_gap_eV": 3.28, "magnetic_order": "none"}, "notes_on_the_results": {"notes": ["The gap with spin–orbit coupling is HSE06's, less the 0.07 eV that the coupling takes from the gap in r²SCAN on this structure."]}, "run_times": {"this_property": ["HSE06 single point with band energies (10 atoms, 4×4×4 k-mesh, bands at 2 k-points): 11 s on 16 vCPUs (Intel Xeon).", "r²SCAN+SOC single point with band energies (10 atoms, 100 k-points, with a search for the band edges over many further k-points): 8 s on 16 vCPUs (Intel Xeon).", "Together these used 5.1 vCPU-minutes.", "Of these, the runs added for a study of the band edges with spin–orbit coupling (methods run: r²SCAN+SOC) used 2.1 vCPU-minutes.", "A calculation may also rest on runs that weren't added for it."]}}